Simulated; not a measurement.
{"formula": "CrCoZn2", "space_group": "P4mm", "property": "magnetic ordering temperature, exchange couplings and magnons", "method": {"name": "r²SCAN linear response, with a classical Monte Carlo", "program": "The DFT code and UppASD 6.0.2"}, "notes": ["The spins are turned slightly, with all the electrons free to relax, and the energy is mapped on E = −Σ J e·e over pairs of unit vectors, so a positive J favours parallel spins.", "The Curie–Weiss temperature is much rougher than an ordering temperature, and can have the wrong sign where couplings compete.", "A coupling's neighbours are the number of such pairs that an atom of its first site has, on average.", "The remaining notes are on the crystal's structure and ground state.", "r²SCAN puts the magnetic metals Cr, Fe and Co too low in energy beside many of their compounds, so one that has been made can seem unstable, most of all where that element is among its competing phases.", "r²SCAN can give a metal moments that are too large, or that the real one lacks, and can choose the wrong order."], "caution": "Some of these results are doubtful; see the notes after them.", "structure": {"cell": {"a": 2.756, "c": 6.754}, "sites": [["Cr", "1a", 0, 0, 0], ["Co", "1b", 0.5, 0.5, 0.23], ["Zn", "1a", 0, 0, 0.4592], ["Zn", "1b", 0.5, 0.5, 0.7283]], "relaxed_in": "r²SCAN", "starting_structure": "a calculated one from the Alexandria database"}, "values": {"neel_temperature_K": 1140, "mean_field_temperature_K": 1710, "curie_weiss_temperature_K": -2000, "model_keeps_the_order": true, "magnon_bandwidth_meV": 339, "fastest_magnon_speed_km_per_s": 100, "slowest_magnon_speed_km_per_s": 66, "mean_spins_with_what_they_induce_μB": {"Cr": 2.81, "Co": 1.22}, "chief_couplings": [{"pair": "Cr–Co", "distance_Å": 2.49, "neighbours": 2, "spins": "parallel", "J_meV": 7.4}, {"pair": "Cr–Co", "distance_Å": 2.49, "neighbours": 2, "spins": "opposed", "J_meV": -5.8}, {"pair": "Cr–Co", "distance_Å": 4.63, "neighbours": 4, "spins": "parallel", "J_meV": -8.0}, {"pair": "Cr–Co", "distance_Å": 4.63, "neighbours": 4, "spins": "opposed", "J_meV": -1.9}, {"pair": "Cr–Cr", "distance_Å": 2.76, "neighbours": 4, "spins": "opposed", "J_meV": -108.7}, {"pair": "Cr–Cr", "distance_Å": 3.9, "neighbours": 2, "spins": "parallel", "J_meV": -21.8}, {"pair": "Cr–Cr", "distance_Å": 3.9, "neighbours": 2, "spins": "parallel", "J_meV": -1.9}, {"pair": "Cr–Cr", "distance_Å": 7.8, "neighbours": 8, "spins": "opposed", "J_meV": -5.2}, {"pair": "Cr–Cr", "distance_Å": 7.8, "neighbours": 4, "spins": "parallel", "J_meV": 4.5}, {"pair": "Co–Co", "distance_Å": 2.76, "neighbours": 4, "spins": "opposed", "J_meV": -20.3}, {"pair": "Co–Co", "distance_Å": 3.9, "neighbours": 2, "spins": "parallel", "J_meV": -4.4}, {"pair": "Co–Co", "distance_Å": 3.9, "neighbours": 2, "spins": "parallel", "J_meV": -0.6}]}, "ground_state": {"method": "r²SCAN", "program": "dft", "energy_above_hull_meV_per_atom": 146, "magnetic_order": "antiferromagnetic"}, "notes_on_the_results": {"notes": ["In this calculation it is a metal.", "All of one atom's couplings add up to: Cr +451, Co +71.9 meV. In such a sum each counts as positive where it favours this order. The model fades them out between 12 and 24 Å, and each sum is of the faded ones, though the chief couplings are given whole. In the model, parallel spins lie 318 meV per spin above this order, with the structure held.", "In the model this order is stable against every small turn, so no spiral, canting or other order lies lower.", "Couplings that oppose this order cancel 34% of those that favour it. The Monte Carlo's figure is sensitive to errors in that share.", "The magnons are from linear spin-wave theory without anisotropy. The higher magnons would be broadened by the electrons' spin flips.", "The response is on a k-mesh of 1,125 points, with a smearing of 0.1 eV.", "A metal's distant couplings converge slowly. In our test on 142 metals of up to 16 atoms, by the force theorem, a k-mesh 1.5 times as fine, with the couplings faded out by 36 Å, changed the mean-field temperature by a median 1%. It changed those stiffnesses and magnon speeds that we would give as values by a median 3%, and one in ten by over 14%, and it reversed the order's stability against small turns in 9 of the metals.", "The remaining notes are on the crystal's structure and ground state.", "In its magnetic order, a distortion strains the crystal by up to 0.2%, which is averaged out in the structure that is given."]}, "run_times": {"this_property": ["r²SCAN single point (8 atoms, 147 k-points, spin-polarised, light settings): 19 s on 4 vCPUs (Intel Xeon).", "r²SCAN single point with exchange couplings (8 atoms, 1,125 k-points, spin-polarised): 30 min on 8 vCPUs (Intel Xeon).", "UppASD, classical Heisenberg Monte Carlo temperature scan with the model's ground state and spin waves (4 spins and 4,556 couplings per cell, supercells of some thousands of spins): 7.0 min on 4 vCPUs (AMD EPYC).", "Together these used 4.6 vCPU-hours."]}}